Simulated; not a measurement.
{"formula": "NbI2Br2Cl", "space_group": "P-1", "property": "relaxed structure and formation energy", "method": {"name": "r²SCAN+rVV10", "program": "dft", "known_error": "On crystals of molecules or chains in our tests, it missed measured formation enthalpies by 0.07 eV per atom and volumes by 3% on average. Its competing phases and elements may have used any of our builds. Put on one zero, their energies agreed within 0.13 meV per atom in nine of ten, but about one magnetic run in fifty ended in another state."}, "notes": ["The values with spin–orbit coupling rest on a further run, with no atom moved. All the others leave it out.", "The hull is built from a list of measured and predicted phases of these elements, in the same method. Most of those were relaxed by a learned potential and then loosely by DFT, which in a few left the potential's cell as it was.", "In our tests the cohesive energies of 22 transition metals missed by 0.4 eV per atom on average, and a compound carries its elements' errors in proportion.", "The cohesive energy is relative to free atoms, and not to free molecules.", "A label such as I1 counts that element's sites, in the structure's order.", "The formation energy is relative to bcc Nb, solid I₂, solid Br₂ and Cl₂ molecules.", "Our list of phases has no other structure of this formula, so none was compared.", "With spin–orbit coupling a gap in r²SCAN+rVV10 is usually too narrow, so it needn't be nearer the real one than the gap without."], "caution": "Some of these results are doubtful; see the notes after them.", "structure": {"cell": {"a": 6.346, "b": 7.217, "c": 10.157, "alpha": 106.91, "beta": 90.69, "gamma": 114.66}, "sites": [["Nb", "2i", 0.1083, 0.2156, 0.2238], ["I", "2i", 0.1219, 0.8244, 0.5628], ["I", "2i", 0.2869, 0.1788, 0.9551], ["Br", "2i", 0.0844, 0.5882, 0.8499], ["Br", "2i", 0.4707, 0.5424, 0.3297], ["Cl", "2i", 0.2728, -0.0098, 0.2468]], "relaxed_in": "r²SCAN+rVV10", "before_relaxation": {"source": "a calculated one from the Open Quantum Materials Database", "space_group": "P-1", "cell": {"a": 6.975, "b": 7.652, "c": 10.569, "alpha": 108.72, "beta": 92.62, "gamma": 114.32}, "sites": [["Nb", "2i", 0.1102, 0.2248, 0.2229], ["I", "2i", 0.0835, 0.8179, 0.5708], ["I", "2i", 0.243, 0.1788, 0.9567], ["Br", "2i", 0.1038, 0.6172, 0.8494], ["Br", "2i", 0.4365, 0.5555, 0.3223], ["Cl", "2i", 0.2896, 0.0337, 0.247]]}}, "values": {"formation_energy_eV_per_atom": -0.921, "energy_above_hull_meV_per_atom": 8, "cohesive_energy_eV_per_atom": 3.25, "band_gap_eV": 1.33, "gap_is_direct": false, "least_direct_gap_eV": 1.35, "density_g_per_cm3": 4.5, "volume_Å3_per_atom": 33.3, "magnetic_order": "none", "formation_energy_with_spin_orbit_eV_per_atom": -0.917, "band_gap_with_spin_orbit_eV": 1.11, "least_direct_gap_with_spin_orbit_eV": 1.23, "dimensions_of_bonding": 0, "is_polar": false, "nearest_neighbours_Å": {"Nb–Cl": 2.33, "Nb–Br": 2.44, "Nb–I": 2.65}, "neighbours": {"Nb": "1 Cl at 2.33 Å, 2 Br at 2.44 and 2.47 Å and 3 I (1 at 2.65, 1 at 2.94 and 1 at 2.95 Å) [NbClBr₂I₃ octahedron, uneven bonds, angles 80 to 103°]", "I1": "1 Nb at 2.65 Å", "I2": "2 Nb at 2.94 and 2.95 Å (100° apart)", "Br1": "1 Nb at 2.47 Å", "Br2": "1 Nb at 2.44 Å", "Cl": "1 Nb at 2.33 Å"}, "lowest_mixture_of_other_formulas": [{"formula": "NbBr5", "space_group": "Pnma", "share_of_atoms": 0.4, "formation_energy_eV_per_atom": -1.008, "structure_is_from": "the Materials Project"}, {"formula": "NbI5", "space_group": "P-1", "share_of_atoms": 0.4, "formation_energy_eV_per_atom": -0.526, "structure_is_from": "the Materials Project"}, {"formula": "NbCl5", "space_group": "C2/m", "share_of_atoms": 0.2, "formation_energy_eV_per_atom": -1.579, "structure_is_from": "the Materials Project"}], "energy_above_that_mixture_meV_per_atom": 8}, "notes_on_the_results": {"notes": ["DFT reaches this structure both by itself and after a learned potential has taken the relaxation's first steps. No distortion of lower symmetry was looked for, except any that an order of spins or orbitals brings, so the crystal may be unstable against one.", "Through its 3 I, 2 Br and 1 Cl, Nb shares an edge with 1 Nb.", "The strongest bonds, judged by their lengths, form separate Nb₂I₄Br₄Cl₂ groups, and the shortest contact between those is Br–Cl at 3.63 Å.", "No moments survive from a start with parallel spins.", "The band gap is indirect, from the zone-boundary point k = (0.5, 0, 0) to a point near k = (0.19, 0.28, −0.42). The least direct gap lies at the zone-boundary point k = (0, 0.5, −0.5). Here k is in the reciprocal axes of the conventional cell.", "In our tests on crystals of molecules, so narrow a gap in r²SCAN+rVV10 was typically 25 to 40% narrower than HSE06's."]}, "run_times": {"relaxation_and_ground_state": ["The learned potential PET-MAD, first guess at the structure, which DFT may not use (12 atoms): 15 s on 4 vCPUs (AMD EPYC).", "r²SCAN+rVV10 single point, 2 runs (12 atoms, 24 k-points, spin-polarised): 10 to 11 s each on 16 vCPUs (Intel Xeon).", "r²SCAN+rVV10 single point (12 atoms, 18 k-points): 16 s on 4 vCPUs (Intel Xeon).", "r²SCAN+rVV10 relaxation, 4 runs (12 atoms): from 7 s (18 k-points, 2 steps) to 24 s (24 k-points, 10 steps) on 16 vCPUs (Intel Xeon), summing to 68 s.", "r²SCAN+rVV10 single point with band energies, 2 runs (12 atoms, 24 k-points): 9 s (bands at 37 k-points) and 14 s (bands at 78 k-points) on 16 vCPUs (Intel Xeon).", "r²SCAN+rVV10+SOC single point with band energies, 2 runs (12 atoms, 18 k-points): 20 s (with a search for the band edges over many further k-points) and 25 s (bands at 13 k-points) on 16 vCPUs (Intel Xeon).", "Together these used 44 vCPU-minutes."]}}